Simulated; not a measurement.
{"fragment": "SiH2", "formula": "SiH2", "face": "ScSi(010)", "about": "Part of a network of reactions for the thermal atomic layer deposition of ScSi on itself. The slab was cut from the crystal at rev-vdW-DF2's lattice (a = 3.975, b = 9.870, c = 3.658 Å), and is 7.6 Å thick, with its lowest 50% of atoms held and Sc and Si outermost. In rev-vdW-DF2 it had the lowest surface energy of 26 endings of 9 low-index faces that aren't polar, each in its smallest cell, at chemical potentials midway between those of the film's equilibria with its two neighbouring solids. In rev-vdW-DF2's tests of this slab with Cl, CO and an adatom, a finer k-mesh than the energies' moved an energy of adsorption by up to 0.01 eV (0.6%), a wider cell (where the site was the same) by 0.007 eV (0.3%), and more held layers by 0.02 eV (1.1%), where the percentages are of those energies' mean size. Its low work function can bring the program's warning of density in the vacuum, but 7.5 Å more vacuum moved the energies of HN(CH₃)₂, CH₃ and Br by at most 0.001 eV (0.1% of their binding).", "method": "Plane-wave PAW DFT. rev-vdW-DF2 made the structures and vibrations, from starts that learned potentials proposed, and r²SCAN+rVV10, optB88-vdW and RPBE are single points on those structures. optB88-vdW is close kin to rev-vdW-DF2, so their agreement shows little, and RPBE has no dispersion, so it binds large fragments too weakly. A star marks what is adsorbed. Each fragment is alone in its cell on a clean face, where a film that grows is crowded and rough. Energies are electronic, with no zero-point energy unless they say so. The slab is Sc32Si32, with its lowest 32 atoms held, in a cell of 1.16 nm² by 22.5 Å, with a dipole correction. Its k-mesh is 2×2 shifted for structures and 3×3 for energies, which are extrapolated from a Gaussian smearing of 0.2 eV. Each energy had a search for lower electronic states. rev-vdW-DF2's also tested for a magnet, and the other methods have spin only where it found one. Free molecules and solids were relaxed in rev-vdW-DF2 too, in cells and meshes of their own, and each method has one cutoff for them and the slab. Atoms count as bonded within 1.22 times the sum of their covalent radii plus 0.1 Å, and hollows of different stacking aren't told apart. Wavenumbers are with the slab held still, so by the reduced mass the stretch of a bond to one of its atoms is too low, by up to about half where that atom is much the lighter.", "search": "The learned potential PET-MAD relaxed 32 starts, which were made by docking it at random sites. It then tried 16 changes to the lowest. Another learned potential relaxed 96 more starts. DFT relaxed 4 of the proposed structures.", "known_errors": ["Against 9 binding energies of H, O and small molecules on Ru, Rh and Ir, derived from measurements, the mean absolute error was 0.33 eV (29% of the mean size) in rev-vdW-DF2, 0.49 (43%) in r²SCAN+rVV10, 0.33 (29%) in optB88-vdW and 0.29 (25%) in RPBE. In rev-vdW-DF2, all of them were too strong. RPBE's error is mostly that of NH₃ and two alkanes, which it binds too weakly or not at all. In rev-vdW-DF2, 7 differences between them of over 0.2 eV (0.61 on average) were 25% off, and 100% had the right sign. So rev-vdW-DF2 missed our pass mark (0.2 eV and 25%, with differences under 50% off and 85% right in sign). Trends between faces are barely tested. No measured case had a halogen, a precursor or a large ligand, or was on Mo or a compound.", "A random 75 early fragments were searched again, about three times as hard and from another seed. In rev-vdW-DF2 that found a state over 0.1 eV lower (3% of a mean formation energy) in 6 of them, by at most 0.8 eV. The larger ones among them had had about 50 to 65 starts on PET-MAD, where later ones have 112."], "formation_energy_eV": {"reaction": "SiH4(g) → SiH2* + H2(g)", "rev-vdW-DF2": -0.76, "r²SCAN+rVV10": -0.77, "optB88-vdW": -0.69, "RPBE": -0.36, "range": "0.41 eV, 64% of their mean size (0.08 eV without RPBE)", "signs": "agree"}, "in_rev-vdW-DF2": {"bonded": "Si to 4 Sc and 1 Si; H to 2 Sc (×2)", "bonds_to_the_slab_Å": {"Si1–Si(s)": [2.37], "Si1–Sc(s)": [2.96, 2.96, 2.96, 2.96], "H2–Sc(s)": [2.08, 2.08], "H3–Sc(s)": [2.08, 2.08]}, "own_bonds_Å": {"Si1–H2": 1.84, "Si1–H3": 1.85}, "bader_charge_e": -1.32, "bader_charges_e": {"Si1": -0.11, "H2": -0.6, "H3": -0.6}, "work_function_eV": {"clean": 2.93, "with_it": 3.49}, "d_band_centre_of_the_bonded_atoms_when_clean_eV": 1.38, "largest_move_of_a_slab_atom_Å": 0.33, "wavenumbers_cm-1": "161 203 283 510 795 880 896 938 960", "poses_and_their_eV_above_it_on_the_structures_mesh": [["Si to 4 Sc and 1 Si; H to 2 Sc (×2)", 0.0], ["Si to 4 Sc and 1 Si; H to 1 Sc", 0.01], ["Si to 4 Sc and 1 Si; H to 2 Sc (×2)", 0.19]], "structure_Å": "Si1 0.00 0.00 1.62; H2 1.34 -1.23 1.31; H3 -1.34 1.24 1.31; Si(s) 0.00 0.00 -0.75; Sc(s) -2.56 0.03 0.13; Sc(s) -0.25 2.55 0.13; Sc(s) 2.56 -0.03 0.13; Sc(s) 0.24 -2.55 0.13"}, "run_times": ["a search for a fragment's poses with the learned potential PET-MAD (67 atoms): 77 s on 16 vCPUs (Intel Xeon).", "relaxations with a learned potential, and not DFT (67 atoms): 13 s on one shared H100.", "rev-vdW-DF2 relaxation of a slab, 5 runs (64 to 67 atoms): 42 to 142 s each on 16 vCPUs (AMD EPYC, Intel Xeon).", "rev-vdW-DF2 single point on a slab, with a search for lower electronic states, 3 runs (64 to 67 atoms): 38 to 439 s each on 16 vCPUs (AMD EPYC, Intel Xeon).", "r²SCAN+rVV10 single point on a slab, with a search for lower electronic states, 2 runs (64 to 67 atoms): 155 to 267 s each on 16 vCPUs (Intel Xeon).", "optB88-vdW single point on a slab, with a search for lower electronic states, 2 runs (64 to 67 atoms): 47 to 76 s each on 16 vCPUs (AMD EPYC).", "RPBE single point on a slab, with a search for lower electronic states, 2 runs (64 to 67 atoms): 56 to 60 s each on 16 vCPUs (Intel Xeon).", "rev-vdW-DF2 force constants of an adsorbate by finite differences in the DFT code (67 atoms): 637 s on 16 vCPUs (Intel Xeon)."]}